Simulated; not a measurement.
{"formula": "Cs3Sc2USe6", "space_group": "C2/m", "property": "relaxed structure and formation energy", "method": {"name": "r²SCAN+rVV10", "program": "dft", "known_error": "On compounds of Pa to Cm in our tests, with or without rVV10, it missed over 50 measured formation enthalpies by 0.07 to 0.08 eV per atom and 147 volumes by 2.2% on average. Its competing phases and elements may have used any of our builds. Put on one zero, their energies agreed within 0.13 meV per atom in nine of ten, but about one magnetic run in fifty ended in another state."}, "notes": ["A learned potential took the relaxation's first steps, and DFT finished it. No distortion of lower symmetry was looked for, except any that an order of spins or orbitals brings, so the crystal may be unstable against one.", "The values with spin–orbit coupling rest on a further run, with no atom moved and the spins started along c. All the others leave it out. With Pa to Cm we haven't tested the coupling's effect on the formation energy against measurement, and it can differ much between functionals and between programs.", "The hull is built from a list of measured and predicted phases of these elements, in the same method. Most of those were relaxed by a learned potential and then loosely by DFT, which in a few left the potential's cell as it was.", "In our tests the cohesive energies of 22 transition metals missed by 0.4 eV per atom on average, and a compound carries its elements' errors in proportion.", "In our tests the cohesive energies of Th to Cm missed by up to 1 eV per atom.", "A label such as Cs1 counts that element's sites, in the structure's order.", "The formation energy is relative to bcc Cs, hcp Sc (ferromagnetic in r²SCAN+rVV10, unlike the real metal; the moments lower that metal by about 40 meV per Sc atom), α-U and trigonal Se.", "Our list of phases has no other structure of this formula, so none was compared.", "A partly filled 5f shell has several states in r²SCAN, and a calculation can end in one that is up to 0.1 eV per atom above the lowest, with another gap and another ranking of the magnetic orders.", "The moments on uranium are the spins alone, without the orbital moment, which opposes the spin and is usually as large or larger. The real moments on uranium, and their order, may be quite different, or they may vanish.", "Uranium has no stable isotope, so this crystal is radioactive.", "Its gap is called direct or indirect in the zone of the magnetic cell, which is twice as large as the crystal's primitive cell and folds its bands. r²SCAN puts the filled 5f levels of uranium too high and the empty ones too low, so the real gap may be much wider than r²SCAN's.", "r²SCAN+rVV10 can choose the wrong magnetic order, or give one to a crystal that really has none."], "caution": "Some of these results are doubtful; see the notes after them.", "values": {"formation_energy_eV_per_atom": -1.773, "energy_above_hull_meV_per_atom": 13, "cohesive_energy_eV_per_atom": 4.52, "band_gap_eV": 0.07, "gap_is_direct": false, "least_direct_gap_eV": 0.09, "density_g_per_cm3": 5.45, "volume_Å3_per_atom": 30.47, "magnetic_order": "antiferromagnetic", "kind_of_order_is_decided_in_this_method": true, "net_moment_μB_per_formula_unit": 0.0, "formation_energy_with_spin_orbit_eV_per_atom": -1.765, "band_gap_with_spin_orbit_eV": 0.07, "dimensions_of_bonding": 3, "is_polar": false, "nearest_neighbours_Å": {"Sc–Se": 2.76, "U–Se": 2.92, "Cs–Se": 3.47}, "neighbours": {"Cs1": "6 Se (2 at 3.47 and 4 at 3.59 Å)", "Cs2": "6 Se (2 at 3.48, 2 at 3.58 and 2 at 3.59 Å)", "Sc": "6 Se (2 at 2.76 and 4 at 2.77 Å) [ScSe₆ octahedron, angles 83 to 93°]", "U": "6 Se (2 at 2.92 and 4 at 2.93 Å) [USe₆ octahedron, angles 84 to 96°]", "Se1": "2 Sc at 2.76 Å, 1 U at 2.92 Å and 3 Cs (1 at 3.47 and 2 at 3.58 Å)", "Se2": "2 Sc at 2.77 Å, 1 U at 2.93 Å and 3 Cs (1 at 3.48 and 2 at 3.59 Å)"}, "lowest_mixture_of_other_formulas": [{"formula": "CsScSe2", "space_group": "P6_3/mmc", "share_of_atoms": 0.667, "formation_energy_eV_per_atom": -1.867, "structure_is_from": "Alexandria"}, {"formula": "CsUSe2", "space_group": "P6_3/mmc", "share_of_atoms": 0.333, "formation_energy_eV_per_atom": -1.624, "structure_is_from": "Alexandria"}], "energy_above_that_mixture_meV_per_atom": 13}, "structure": {"cell": {"a": 7.138, "b": 12.362, "c": 8.623, "beta": 106.05}, "sites": [["Cs", "2a", 0, 0, 0], ["Cs", "4g", 0, 0.3366, 0], ["Sc", "4h", 0, 0.1669, 0.5], ["U", "2d", 0, 0.5, 0.5], ["Se", "4i", 0.2093, 0, 0.6811], ["Se", "8j", 0.2365, 0.3244, 0.6826]], "relaxed_in": "r²SCAN+rVV10", "before_relaxation": {"source": "a calculated one from the Alexandria database", "space_group": "C2/m", "cell": {"a": 7.191, "b": 12.454, "c": 8.684, "beta": 106.04}, "sites": [["Cs", "2a", 0, 0, 0], ["Cs", "4g", 0, 0.3347, 0], ["Sc", "4h", 0, 0.1667, 0.5], ["U", "2d", 0, 0.5, 0.5], ["Se", "4i", 0.2143, 0, 0.6803], ["Se", "8j", 0.2333, 0.3271, 0.6809]]}}, "notes_on_the_results": {"notes": ["Through its 6 Se, Sc shares edges with 3 Sc and 3 U. Through its 6 Se, U shares edges with 6 Sc. That count leaves out Cs.", "Spin–orbit coupling changes the gap by at most a third, and on average narrows the direct gaps by under a third of the least one, so the bands are taken not to be inverted by it. Its band edges weren't searched for again with spin–orbit coupling, so its gap with that may be too wide."]}, "run_times": {"relaxation_and_ground_state": ["The learned potential PET-OMat, first guess at the structure, which DFT may not use (12 atoms): 7 s on 4 vCPUs (AMD EPYC).", "r²SCAN+rVV10 single point (12 atoms, 30 k-points, spin-polarised): 8.0 min on 4 vCPUs (Intel Xeon).", "r²SCAN+rVV10 single point, 7 runs (spin-polarised): from 3.5 min (12 atoms, 144 k-points, light settings) to 8.7 min (24 atoms, 72 k-points, light settings) on 16 vCPUs, summing to 41 min.", "r²SCAN+rVV10 relaxation (12 atoms, 108 k-points, spin-polarised, 5 steps): 5.8 min on 16 vCPUs (AMD EPYC).", "r²SCAN+rVV10 single point, 4 runs: from 12 s (12 atoms, 144 k-points, light settings) to 5.1 min (24 atoms, 140 k-points, spin-polarised) on 16 vCPUs (Intel Xeon), summing to 12 min.", "r²SCAN+rVV10 single point with band energies, 3 runs (24 atoms, spin-polarised): from 4.3 min (48 k-points, bands at 12 k-points) to 9.8 min (140 k-points, bands at 215 k-points) on 16 vCPUs (Intel Xeon), summing to 24 min.", "r²SCAN+rVV10+SOC single point with band energies (24 atoms, 48 k-points, bands at 12 k-points): 12 min on 16 vCPUs (Intel Xeon).", "Together these used 26 vCPU-hours."]}}